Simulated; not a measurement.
{"formula": "BiScO3", "space_group": "C2/c", "property": "point defect", "of": {"defect": "Sn on Bi's site"}, "method": {"name": "DD-RSH-CAM supercell at one k-point, with the atoms held where r²SCAN left them after a search in PBEsol, and corrected for its size", "program": "VASP 6.6.1, with our DFT code for the band gap and the permittivities, and pydefect 0.10.1 for the correction", "known_error": "Seventeen donors' levels were 0.19 eV from measured ones on average, but the six deeper than 0.1 eV were 0.4 off and the worst 1.7."}, "notes": ["Only the nearest neighbours are listed, so longer bonds may be left out.", "In our tests on nine oxides of Zn, Cd or main-group metals, DD-RSH-CAM's gap was always wider than the measured one, by 0.7 eV on average. So this gap may be too wide, and levels may lie nearer one edge or both than is given.", "The remaining notes are on the crystal's structure and ground state.", "With spin–orbit coupling a gap in r²SCAN is usually too narrow, so it needn't be nearer the real one than the gap without."], "values": {"host_band_gap_eV": 4.49, "stable_charges": [1, -1], "transition_levels": [{"charges": "+1/-1", "above_valence_band_eV": 2.78, "below_conduction_band_eV": 1.71}]}, "structure": {"cell": {"a": 9.889, "b": 5.834, "c": 10.063, "beta": 108.47}, "sites": [["Bi", "8f", 0.1354, 0.1826, 0.6337], ["Sc", "4c", 0.25, 0.25, 0], ["Sc", "4e", 0, 0.2479, 0.25], ["O", "8f", 0.0809, 0.182, 0.082], ["O", "8f", 0.1474, 0.0317, 0.8344], ["O", "8f", 0.1602, 0.4642, 0.3673]], "relaxed_in": "r²SCAN", "starting_structure": "a calculated one from the Materials Project"}, "ground_state": {"method": "r²SCAN", "program": "our DFT code", "energy_above_hull_meV_per_atom": 25, "magnetic_order": "none"}, "notes_on_the_results": {"notes": ["Charges from +1 to −1 were calculated, in a supercell of 60 atoms whose images lie 9.9 Å apart. There, at one mean-value k-point, away from Γ, VASP relaxed eight defect structures with PBEsol, and then, with r²SCAN, the best at each charge that the defect held. A relaxation stops, often at its first step in the second functional, once it is predicted to gain under 4 meV more in the first or 8 meV in the second, and that gain is counted. One that runs out of steps may have up to 50 meV left. The size correction (after Kumagai and Oba) uses a static permittivity of 22 to 55 by axis. Of two sites it is on the one that is lowest at a charge of −1, by 0.00 eV in PBEsol. Its other charges were started only there, and on another site its levels may differ.", "VASP then ran DD-RSH-CAM on three of the defect's structures and on the perfect cell, with the atoms held. Those are the states that were stable in r²SCAN or might become so, and the hybrid hasn't tested any other charge. The valence-band top is the perfect cell's highest level, moved by r²SCAN's step from its k-point to the true top, and the gap of 4.5 eV is DD-RSH-CAM's by our DFT code. These values leave out spin–orbit coupling, which narrows the ground state's gap by 0.28 eV. DD-RSH-CAM's share of exact exchange falls from 100% at short range to 19% at long range, which is the inverse of the crystal's electronic permittivity, and is half way between at 0.3 Å.", "As the Fermi level rises through the gap, the defect's charge goes from +1 to −1. (+1/−1) lies 2.78 eV above the valence-band top and 1.71 eV below the conduction-band bottom. It takes more than one electron at once (negative U), and there the charge 0 lies 0.23 eV higher.", "Counting from the valence-band top, the study from r²SCAN's energies, in HSE06's gap of 3.9 eV, has (+1/−1) at 2.35 eV. That puts (+1/−1) 1.54 eV below HSE06's conduction-band bottom.", "At a charge of −1, it has 4 O at 2.16 to 2.66 Å, where Bi had 4 O at 2.17 to 2.52 Å. At a charge of +1, it has 5 O at 2.03 to 2.15 Å, where Bi had 4 O at 2.17 to 2.52 Å, and 3 O atoms have moved 0.6 to 0.7 Å off their sites.", "The remaining notes are on the crystal's structure and ground state.", "The crystal's relaxation began in space group Cc with 20 atoms in the primitive cell, and ended within 0.03 Å of the higher symmetry of space group C2/c.", "Without spin–orbit coupling, a wide gap in r²SCAN of an oxide of Bi is typically within about 10% of the measured edge of absorption."]}, "run_times": {"this_property": ["Our DFT code, r²SCAN DFPT permittivity and Born charges with their ground state (20 atoms, 32 k-points, further k-points of its own for the field's response): 78 s on 16 vCPUs (Intel Xeon).", "Our DFT code, RPA@r²SCAN dielectric matrix at one q-point with its ground state (20 atoms, 3 k-points, 1,148 empty bands, 150 eV screening cutoff): 38 s on 16 vCPUs (AMD EPYC).", "Our DFT code, DD-RSH-CAM single point (20 atoms, 24 k-points): 78 s on 16 vCPUs (AMD EPYC).", "Our DFT code, DD-RSH-CAM's screened stand-in single point with band energies (20 atoms, 24 k-points, bands at 1 k-point): 1.8 min on 16 vCPUs (AMD EPYC).", "Our DFT code, r²SCAN single point (20 atoms, 32 k-points): 11 s on 4 vCPUs (AMD EPYC).", "Our DFT code, r²SCAN single point (20 atoms, 192 k-points): 18 s on 16 vCPUs (AMD EPYC).", "Our DFT code, HSE06 single point with band energies (20 atoms, 24 k-points, bands at 1 k-point): 76 s on 16 vCPUs (AMD EPYC).", "Our DFT code, r²SCAN single point with band energies (20 atoms, 64 k-points, bands at 4 k-points): 17 s on 4 vCPUs (AMD EPYC).", "Our DFT code, r²SCAN DFPT Γ-point phonons, permittivity and Born charges with their ground state (20 atoms, 32 k-points, further k-points of its own for the field's response): 2.5 min on 4 vCPUs (AMD EPYC 9R45).", "Our DFT code, r²SCAN DFPT Γ-point phonons with their ground state (20 atoms, 147 k-points): 7 s on one H100 GPU.", "pydefect, finite-size charge corrections, 9 runs: 2 to 5 s each on 4 vCPUs, summing to 27 s.", "Its runs, timed or not, include those on the perfect crystal, and the semilocal search for the defect's structures."]}}